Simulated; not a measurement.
{"formula": "EuAg4In8", "space_group": "I4/mmm", "property": "relaxed structure and formation energy", "method": {"name": "r²SCAN", "program": "dft", "known_error": "On alloys and other crystals with few anions or none in our tests, it missed measured formation enthalpies by 0.05 eV per atom and volumes by 1.5% on average. Its competing phases and elements may have used one too. Put on one zero, their energies agreed within 0.13 meV per atom in nine of ten, but about one magnetic run in fifty ended in another state."}, "notes": ["A learned potential took the relaxation's first steps, and DFT finished it. No distortion of lower symmetry was looked for, except any that an order of spins or orbitals brings, so the crystal may be unstable against one.", "The hull is built from a list of measured and predicted phases of these elements, in the same method. Most of those were relaxed by a learned potential and then loosely by DFT, which in a few left the potential's cell as it was.", "In our tests the cohesive energies of 22 transition metals missed by 0.4 eV per atom on average, and a compound carries its elements' errors in proportion.", "The states at the Fermi level are averaged over about 0.1 eV.", "A label such as In1 counts that element's sites, in the structure's order.", "The formation energy is relative to distorted bcc Eu (antiferromagnetic in r²SCAN), fcc Ag and tetragonal In.", "r²SCAN puts Eu's filled 4f levels too high, which narrows the gap of a compound of divalent Eu or closes it, and its volume can be 5% too small.", "r²SCAN can choose the wrong magnetic order in a metal."], "caution": "Some of these results are doubtful; see the notes after them.", "structure": {"cell": {"a": 10.027, "c": 5.876}, "sites": [["Eu", "2a", 0, 0, 0], ["Ag", "8f", 0.25, 0.25, 0.25], ["In", "8i", 0.3459, 0, 0], ["In", "8j", 0.2846, 0.5, 0]], "relaxed_in": "r²SCAN", "before_relaxation": {"source": "a measured one from the Crystallography Open Database", "space_group": "I4/mmm", "cell": {"a": 9.794, "c": 5.749}, "sites": [["Eu", "2a", 0, 0, 0], ["Ag", "8f", 0.25, 0.25, 0.25], ["In", "8i", 0.3472, 0, 0], ["In", "8j", 0.288, 0.5, 0]]}}, "values": {"formation_energy_eV_per_atom": -0.18, "energy_above_hull_meV_per_atom": 27, "cohesive_energy_eV_per_atom": 2.71, "band_gap_eV": 0.0, "states_at_fermi_level_per_eV_per_atom": 0.35, "unenhanced_sommerfeld_coefficient_mJ_per_K2_per_mol_of_atoms": 0.83, "density_g_per_cm3": 8.44, "volume_Å3_per_atom": 22.73, "magnetic_order": "antiferromagnetic", "kind_of_order_is_decided_in_this_method": true, "net_moment_μB_per_formula_unit": 0.0, "dimensions_of_bonding": 3, "is_polar": false, "nearest_neighbours_Å": {"Ag–In": 2.93, "Eu–In": 3.47}, "neighbours": {"Eu": "12 In (4 at 3.47 and 8 at 3.65 Å) and 8 Ag at 3.84 Å", "Ag": "8 In (4 at 2.93 and 4 at 3.06 Å), 2 Ag at 2.94 Å and 2 Eu at 3.84 Å [icosahedron]", "In1": "4 Ag at 3.06 Å, 9 In (5 at 3.09 to 3.25 and 4 at 3.66 Å) and 1 Eu at 3.47 Å", "In2": "4 Ag at 2.93 Å, 6 In (2 at 3.05, 2 at 3.22 and 2 at 3.25 Å) and 2 Eu at 3.65 Å [distorted icosahedron]"}, "lowest_mixture_of_other_formulas": [{"formula": "AgIn2", "space_group": "Fm-3m", "share_of_atoms": 0.404, "formation_energy_eV_per_atom": -0.066, "structure_is_by_analogy": true}, {"formula": "EuAgIn4", "space_group": "Cmcm", "share_of_atoms": 0.346, "formation_energy_eV_per_atom": -0.364, "structure_is_by_analogy": true}, {"formula": "EuAg6In6", "space_group": "Immm", "share_of_atoms": 0.25, "formation_energy_eV_per_atom": -0.218, "structure_is_by_analogy": true}], "energy_above_that_mixture_meV_per_atom": 27}, "measured": ["Measured at an unlisted temperature: a = 9.794 Å and c = 5.749 Å (Subbarao et al., Journal of Solid State Chemistry, 2015; COD 1561974). The relaxed volume is 7.1% larger. In the measured cell, the relaxed fractional coordinates put every atom within 0.04 Å of its measured place.", "The measured magnetic order is antiferromagnetic, down to 2 K, by magnetic susceptibility, on ground single crystals (Subbarao et al., Journal of Solid State Chemistry, 2015).", "The measured Néel temperature is about 5.4 K, by magnetic susceptibility, on ground single crystals (Subbarao et al., Journal of Solid State Chemistry, 2015).", "A real order can be non-collinear, or repeat over a longer distance than any of the few arrangements that are calculated."], "notes_on_the_results": {"notes": ["Its volume ends 7% larger than in the measured structure from which it began, which is beyond the usual error.", "The AgIn₂ in the mixture lies 19 meV per atom below a measured form, which is in space group I4/mcm (COD 1509415).", "Another structure of this formula, a measured one (COD 1509871) in space group P6/mmm, lies 1 meV per atom below the crystal, which counts as a tie, and has nearly the same volume.", "The relaxed crystal is itself among the listed phases, one from the Materials Project, and the Materials Project or the COD lists a sample in its space group."]}, "run_times": {"relaxation_and_ground_state": ["r²SCAN single point, 3 runs (13 atoms, spin-polarised): from 18 s (32 k-points) to 33 s (192 k-points, light settings) on 4 vCPUs (AMD EPYC), summing to 80 s.", "r²SCAN single point, 5 runs (spin-polarised): from 18 s (13 atoms, 320 k-points) to 39 s (26 atoms, 160 k-points) on 16 vCPUs (AMD EPYC), summing to 2.5 min.", "r²SCAN relaxation, 3 runs (spin-polarised, 4 steps): from 29 s (13 atoms, 160 k-points) to 73 s (26 atoms, 160 k-points) on 16 vCPUs, summing to 2.3 min.", "r²SCAN single point with band energies (26 atoms, 160 k-points, bands at 66 k-points, spin-polarised): 81 s on 16 vCPUs (AMD EPYC).", "Together these used 1.7 vCPU-hours."]}}